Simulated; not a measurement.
{"what": "The passage of one S atom through monolayer h-BN with a four-atom hole (one N and its three neighbours).", "series": ["Non-metal atoms through monolayer h-BN with a four-atom hole (one N and its three neighbours) (the atom changes)", "S atoms through openings in monolayer h-BN (the opening changes)"], "method": "Plane-wave PAW DFT in VASP 6.6.1, with Gaussian smearing of 0.01 eV, and a correction of the energy for the cell's dipole. Structures, and every value that names no other method, are from r²SCAN+rVV10 on Γ alone, at its own lattice constant. Structures, paths and vibrations are on quicker settings (450 eV, coarser grids and softer datasets), and the values under energies are single points at 500 eV. At each minimum and top the next lower total moment was tried too. So was the next higher, if the free guest and the empty sheet have that much, if moments were opposed, or if the gap for turning a spin was under 1.2 eV. Where a low-lying state had two or more unpaired electrons on separate atoms, one start with those opposed was tried as well. The values of HSE06+D3(BJ), rev-vdW-DF2, RPBE+D3(0) are single points at those structures, from r²SCAN+rVV10's lowest spin state and any of another total within 0.4 eV, and not their own minima or saddles. D3 is added by the library dftd3, with no three-body term. The periodic cell is neutral, with one guest, and the sheet free-standing, with no substrate or field. Spin is collinear, with no spin–orbit coupling. Energies are static, with no zero-point or thermal terms, except where they say so.", "search": "The learned potential PET-MAD-S 1.6 proposed the structures: it dropped the atom on up to ten spots of each face (or of one, where they're alike) and put it at 16 random places in the sheet, all within 3.1 Å of the defect's middle. The minima and tops given here were then relaxed in r²SCAN+rVV10, with every atom free and the cell fixed, by our own optimiser. A hop's images were roughly relaxed across it, each with a spring to its proposed place, and its saddle was then converged with no spring. A saddle's order was tested only in the guest's own vibrations. The atom was also dropped into the widest channel in r²SCAN+rVV10 itself, and straight over the potential's best landing if that lay within the sheet and no other drop had reached it. The potential disfavours an unbonded atom, so DFT also tried it in the widest straight channel, which promised no lower way. The path is the lowest over all those hops, which may be joined through copies by symmetry. Hops that looked far lower than the highest weren't climbed. No path was tried on which the atom stays behind in place of one of the sheet's, or carries one away, so a lower route may exist.", "lab_check": "This kind missed its only measured barrier: r²SCAN+rVV10 gives 4.2 eV for H through flat graphene, four times the 1.0 eV that one lab infers for it (Sun et al., arXiv:1912.09220), perhaps of another process. H's binding to graphene is within 3% of a value inferred from its lifetime on graphite, and Si's bond in graphene's vacancy within 4% of its imaged length. Six of seven observed sites or moments are right. The exception is H on h-BN, which is seen on B in a thin film, and here rests unbonded. Nothing is checked for the chalcogenides, or for a barrier at a defect.", "known_errors": "The search can miss a lower path or minimum. Two random cases that were searched again, harder and from another seed, gave the same within 1 meV, which is too few to say how often. The cell's size is still untested for atoms. The other functionals are at the main one's lattice constant, so part of their spread is strain. In graphene and h-BN, RPBE gains about 0.8 eV for each Å by which the sheet's bonds lengthen in all, which can be most of a low barrier, and rev-vdW-DF2 a third of that. ", "definitions": "A minimum counts if the guest has pulled none of the sheet's atoms from its place and lies within 3.9 Å of the defect's axis, or else only where no other was found. A landing is the lowest such one that an atom dropped from that side relaxed into, which can lie within the sheet, or any lower one on the paths at over 0.5 Å from the middle on that side, if the way from there has the same top. A barrier is the path's top over that landing, so it leaves out the energy to get away again afterwards. The binding energy is the free atom's and the empty sheet's, less that of the deepest minimum that counts, which needn't lie on the path. A height is over the sheet's middle plane, as that lies about the atom. ", "empty_sheet": {"cell": "B33N35", "lattice_constant_A": 2.498, "faces_are_alike": true, "widest_straight_channel_radius_to_the_nuclei_A": 2.3, "buckling_A": 0.0, "cell_moment_muB": 0, "gap_between_the_cells_levels_at_Γ_eV": {"r²SCAN+rVV10": 2.36, "HSE06+D3(BJ)": 3.55}, "about": "It was relaxed from the lowest form that an earlier search, in our DFT code, had found from starts near the plain cut. One whose atoms have hopped to other sites could be lower.", "largest_move_as_the_opening_relaxed_A": 0.48}, "free_atom_moment_muB": {"r²SCAN+rVV10": 2.0, "HSE06+D3(BJ)": 2.0, "rev-vdW-DF2": 2.0, "RPBE+D3(0)": 2.0}, "outcome": "In r²SCAN+rVV10 no hump of the path rises 0.02 eV over its highest minimum, so that minimum is given as its top. In r²SCAN+rVV10 the top lies 6.7 eV under the free atom, so the barrier and any rate are only those of moving between two bound sites, and not of getting free. In r²SCAN+rVV10 the opening holds the atom 6.0 eV more tightly than the perfect sheet's face does, so getting away costs more than passing.", "energies": {"barrier_from_above_eV": {"r²SCAN+rVV10": 0.0, "HSE06+D3(BJ)": 0.0, "rev-vdW-DF2": 0.0, "RPBE+D3(0)": 0.0}, "binding_energy_eV": {"r²SCAN+rVV10": 6.76, "HSE06+D3(BJ)": 6.77, "rev-vdW-DF2": 5.79, "RPBE+D3(0)": 5.21}, "top_over_the_free_atom_eV": {"r²SCAN+rVV10": -6.73, "HSE06+D3(BJ)": -6.83, "rev-vdW-DF2": -5.76, "RPBE+D3(0)": -5.18}, "top_over_the_deepest_minimum_eV": {"r²SCAN+rVV10": 0.03, "rev-vdW-DF2": 0.03, "RPBE+D3(0)": 0.04}, "deepest_minimum_over_an_adatom_on_the_perfect_sheet_eV": {"r²SCAN+rVV10": -6.01, "HSE06+D3(BJ)": -5.99, "rev-vdW-DF2": -4.82, "RPBE+D3(0)": -4.49}, "top_over_an_adatom_on_the_perfect_sheet_eV": {"r²SCAN+rVV10": -5.98, "HSE06+D3(BJ)": -6.05, "rev-vdW-DF2": -4.79, "RPBE+D3(0)": -4.45}}, "landing_from_above": {"height_A": 0.11, "nearest_neighbours_A": {"N": [1.62, 1.65]}, "moment_in_the_guest's_paw_sphere_muB": 0.32, "guest_bader_charge_e": 1.38, "largest_move_of_a_sheet_atom_A": 0.52, "sheet_bonds_opened": ["N–N from 1.76 to 2.56 Å"], "cell_moment_muB": {"r²SCAN+rVV10": 0.0, "HSE06+D3(BJ)": 0.0, "rev-vdW-DF2": 2.0, "RPBE+D3(0)": 2.0}, "largest_opposed_moments_in_the_atoms'_spheres_muB": {"r²SCAN+rVV10": [0.54, -0.51], "HSE06+D3(BJ)": [0.57, -0.56], "RPBE+D3(0)": [0.38, -0.17]}, "gap_between_the_cells_levels_at_Γ_eV": {"r²SCAN+rVV10": 0.44, "HSE06+D3(BJ)": 1.45}}, "deepest_minimum": {"height_A": 0.03, "nearest_neighbours_A": {"N": [1.63, 1.63]}, "moment_in_the_guest's_paw_sphere_muB": 0.33, "guest_bader_charge_e": 1.39, "largest_move_of_a_sheet_atom_A": 0.5, "sheet_bonds_opened": ["N–N from 1.76 to 2.55 Å"], "cell_moment_muB": {"r²SCAN+rVV10": 4.0, "HSE06+D3(BJ)": 4.0, "rev-vdW-DF2": 4.0, "RPBE+D3(0)": 4.0}, "gap_between_the_cells_levels_at_Γ_eV": {"r²SCAN+rVV10": 0.59, "HSE06+D3(BJ)": 1.44}}, "top_of_the_path": {"height_A": 0.11, "nearest_neighbours_A": {"N": [1.62, 1.65]}, "moment_in_the_guest's_paw_sphere_muB": 0.32, "guest_bader_charge_e": 1.38, "largest_move_of_a_sheet_atom_A": 0.52, "sheet_bonds_opened": ["N–N from 1.76 to 2.56 Å"], "cell_moment_muB": {"r²SCAN+rVV10": 0.0, "HSE06+D3(BJ)": 0.0, "rev-vdW-DF2": 2.0, "RPBE+D3(0)": 2.0}, "largest_opposed_moments_in_the_atoms'_spheres_muB": {"r²SCAN+rVV10": [0.54, -0.51], "HSE06+D3(BJ)": [0.57, -0.56], "RPBE+D3(0)": [0.38, -0.17]}, "gap_between_the_cells_levels_at_Γ_eV": {"r²SCAN+rVV10": 0.44, "HSE06+D3(BJ)": 1.45}, "energy_of_deforming_the_sheet_alone_eV": 1.01}, "held_in_the_widest_channel": {"about": "In r²SCAN+rVV10 on the quicker settings, with the atom held at the height at which that is narrowest, and all else roughly relaxed on a spring. It needn't be a minimum or a saddle.", "over_the_free_atom_eV": -2.77}, "path": {"about": "From above to below, in r²SCAN+rVV10 on the quicker settings. Energies count from the landing from above, and the images' include the smearing's entropy. Images are only roughly relaxed, on springs, and can lie a few per cent over a saddle. Of two humps in a hop that mirror each other only one was climbed.", "steps": [{"minimum_eV": 0.0, "height_A": 0.11, "nearest_neighbours_A": {"N": [1.62, 1.65]}}, {"hop": "climbed", "top_eV": "at one of its ends", "images_height_A": [0.11, 0.04, -0.0, -0.04, -0.11], "images_eV": [0.0, 0.0, -0.01, 0.0, 0.0], "images_cell_moment_muB": [0.0, 0.0, 0.0, 0.0, 0.0]}, {"minimum_eV": 0.0, "height_A": -0.11, "nearest_neighbours_A": {"N": [1.62, 1.65]}}], "crosses_this_far_from_the_axis_A": 1.1}, "structures": {"about": "Cartesian positions in Å, from r²SCAN+rVV10, of the guest and then of 24 of the sheet's atoms about its way.", "cell": [[14.99, 0.0, 0.0], [-7.495, 12.982, 0.0], [0.0, 0.0, 14.0]], "empty": ["B -2.51 2.80 0.00", "N -1.39 1.83 0.00", "B 1.17 -3.57 0.00", "N 2.44 -4.28 0.00", "N 0.88 -2.12 0.00", "N 2.28 0.29 0.00", "B 0.00 2.40 0.00", "N 1.39 1.83 0.00", "N 0.00 4.06 0.00", "B 2.08 -1.20 0.00", "N 3.52 -2.03 0.00", "B 3.68 0.77 0.00", "B 2.51 2.80 0.00", "N 3.78 2.18 0.00", "B -3.66 -3.51 0.00", "N -2.44 -4.28 0.00", "N -3.52 -2.03 0.00", "B -3.67 0.77 0.00", "N -2.28 0.29 0.00", "N -3.78 2.18 0.00", "B -1.17 -3.57 0.00", "N 0.00 -4.37 0.00", "B -2.08 -1.20 0.00", "N -0.88 -2.12 0.00"], "landing_from_above": ["S -0.04 -1.14 0.15", "B -2.51 2.85 -0.08", "N -1.28 2.19 -0.12", "B 1.24 -3.62 0.08", "N 2.49 -4.31 0.05", "N 1.26 -2.15 0.09", "N 2.59 -0.02 -0.24", "B -0.02 2.78 0.02", "N 1.29 2.23 0.20", "N 0.01 4.29 0.05", "B 2.52 -1.41 -0.03", "N 3.75 -2.16 -0.03", "B 3.76 0.76 -0.12", "B 2.53 2.87 0.05", "N 3.78 2.18 -0.05", "B -3.77 -3.60 0.05", "N -2.50 -4.32 0.07", "N -3.77 -2.17 0.03", "B -3.72 0.72 -0.03", "N -2.51 0.01 0.03", "N -3.77 2.16 -0.07", "B -1.26 -3.62 0.08", "N 0.00 -4.31 0.09", "B -2.57 -1.37 0.05", "N -1.29 -2.16 0.09"], "deepest_minimum": ["S 0.00 -1.14 0.05", "B -2.51 2.87 0.00", "N -1.27 2.15 0.00", "B 1.25 -3.62 0.02", "N 2.50 -4.32 0.00", "N 1.28 -2.16 0.02", "N 2.54 0.00 0.00", "B 0.00 2.80 0.00", "N 1.27 2.15 0.00", "N 0.00 4.29 0.00", "B 2.54 -1.38 0.00", "N 3.76 -2.16 -0.01", "B 3.73 0.73 -0.01", "B 2.51 2.87 -0.01", "N 3.77 2.17 -0.02", "B -3.76 -3.60 0.02", "N -2.50 -4.32 0.02", "N -3.76 -2.16 0.02", "B -3.73 0.73 0.01", "N -2.54 0.00 0.02", "N -3.77 2.17 0.00", "B -1.25 -3.62 0.03", "N 0.00 -4.32 0.02", "B -2.54 -1.38 0.03", "N -1.28 -2.16 0.03"], "top_of_the_path": ["S -0.04 -1.14 0.15", "B -2.51 2.85 -0.08", "N -1.28 2.19 -0.12", "B 1.24 -3.62 0.08", "N 2.49 -4.31 0.05", "N 1.26 -2.15 0.09", "N 2.59 -0.02 -0.24", "B -0.02 2.78 0.02", "N 1.29 2.23 0.20", "N 0.01 4.29 0.05", "B 2.52 -1.41 -0.03", "N 3.75 -2.16 -0.03", "B 3.76 0.76 -0.12", "B 2.53 2.87 0.05", "N 3.78 2.18 -0.05", "B -3.77 -3.60 0.05", "N -2.50 -4.32 0.07", "N -3.77 -2.17 0.03", "B -3.72 0.72 -0.03", "N -2.51 0.01 0.03", "N -3.77 2.16 -0.07", "B -1.26 -3.62 0.08", "N 0.00 -4.31 0.09", "B -2.57 -1.37 0.05", "N -1.29 -2.16 0.09"]}, "run_times": ["r²SCAN+rVV10 relaxations of the perfect sheet's unit in VASP, at eight lattice constants (2 atoms): 412 s on 8 vCPUs (AMD EPYC).", "r²SCAN+rVV10 relaxation in VASP, with any trials of other spin states, 7 runs (68 to 69 atoms): 236 to 19,218 s each on 16 vCPUs (AMD EPYC, Intel Xeon).", "a search for resting places and paths, by the learned potential PET-MAD-S 1.6 (69 atoms): 109 s on 8 vCPUs (Intel Xeon).", "r²SCAN+rVV10 relaxation of one image across its path, in VASP, 4 runs (69 atoms): 1,425 to 10,545 s each on 16 vCPUs (AMD EPYC).", "single points in VASP, with any trials of other spin states, by r²SCAN+rVV10, rev-vdW-DF2, RPBE+D3(0), 3 runs (68 to 69 atoms): 485 to 6,049 s each on 16 vCPUs (AMD EPYC, Intel Xeon).", "single points in VASP, with any trials of other spin states, by r²SCAN+rVV10, HSE06+D3(BJ), 3 runs (68 to 69 atoms): 262 to 2,280 s each on 32 vCPUs (Intel Xeon).", "single points in VASP, with any trials of other spin states, by r²SCAN+rVV10 (68 atoms): 4,697 s on 16 vCPUs (AMD EPYC).", "single points in VASP, with any trials of other spin states, by r²SCAN+rVV10, rev-vdW-DF2, RPBE+D3(0) (1 atoms): 563 s on 8 vCPUs (AMD EPYC).", "single points in VASP, with any trials of other spin states, by r²SCAN+rVV10, HSE06+D3(BJ) (1 atoms): 256 s on 8 vCPUs (AMD EPYC).", "single points in VASP, with any trials of other spin states, by r²SCAN+rVV10 (1 atoms): 139 s on 8 vCPUs (AMD EPYC)."]}